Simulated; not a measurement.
{"formula": "EuPtSn", "space_group": "Pnma", "property": "orbital make-up of the electronic states", "method": {"name": "r²SCAN, with Löwdin's projections of the states", "program": "our DFT code", "known_error": "In our tests on 61 crystals, our DFT code and VASP agreed within 0.05 eV on a centre and 1 point on a share nine times in ten, but another choice of orbitals often changes a share by 10 to 60% of itself, and typically moves a centre by 0.1 eV, or by 0.3 for an early metal's d and 0.7 for a metal's p."}, "notes": ["Our DFT code projects the states on free atoms' orbitals, made orthogonal by Löwdin's method, and our own script averages over energy, so counts and shares are approximate.", "A shell's centre is the mean energy of the middle 80% of its filled states, over all its element's atoms, and its marks are the means around their 10% and 90% points. Its count includes its share of the bonds, so a formally empty shell has one too.", "Energies are from the Fermi level, and states are counted down to −12 eV, or −17 for Eu 5d, Sn 5s and Sn 5p. A shell may have gaps between its marks, so its centre is a mean and needn't be a level. Weight in a distant band can pull a mark far out, and the centre too.", "Densities of states are of both spins, and are converged to about 5%, except beside narrow peaks and in dips. Those at the Fermi level are averaged over about 0.1 eV, so beside a steep edge they take in its tail.", "The rest of the states lies in shells that aren't named, such as most elements' outer s, or in no orbital, as between the atoms. Most metals' empty p shells aren't projected on, so their neighbours' counts and shares take in part of that weight.", "The d shell of Eu is wide enough to take in part of the neighbours' states, so its weight in the filled states and at the Fermi level can be too high.", "These states are calculated without spin–orbit coupling, which would split Eu 4f, Pt 5d and Sn 5p.", "The remaining notes are on the crystal's structure and ground state.", "r²SCAN puts Eu's filled 4f levels too high, which narrows the gap of a compound of divalent Eu or closes it, and its volume can be 5% too small.", "r²SCAN can choose the wrong magnetic order in a metal."], "caution": "The crystal's structure or ground state is in some doubt; see the notes after the results.", "structure": {"cell": {"a": 7.507, "b": 4.686, "c": 7.962}, "sites": [["Eu", "4c", 0.019, 0.25, 0.1894], ["Pt", "4c", 0.2941, 0.25, 0.9014], ["Sn", "4c", 0.1695, 0.25, 0.5788]], "relaxed_in": "r²SCAN", "starting_structure": "a calculated one from the Materials Project"}, "values": {"filled_shells": {"Eu 5d": {"electrons_per_atom": 1.7, "centre_eV": -3.04, "lower_mark_eV": -7.7, "upper_mark_eV": -0.4}, "Eu 4f": {"electrons_per_atom": 6.8, "centre_eV": -0.35, "lower_mark_eV": -0.5, "upper_mark_eV": -0.2}, "Pt 5d": {"electrons_per_atom": 9.0, "centre_eV": -3.31, "lower_mark_eV": -4.4, "upper_mark_eV": -2.0}, "Sn 5s": {"electrons_per_atom": 1.3, "centre_eV": -7.75, "lower_mark_eV": -9.2, "upper_mark_eV": -2.7}, "Sn 5p": {"electrons_per_atom": 2.7, "centre_eV": -2.91, "lower_mark_eV": -5.1, "upper_mark_eV": -0.5}}, "states_at_the_fermi_level_per_eV_per_atom": 0.69, "mean_states_per_eV_per_atom_in_ranges_from_the_fermi_level": {"−1.5 to 0 eV": 2.01, "−0.3 to 0 eV": 2.75, "0 to 0.3 eV": 0.65, "0 to 1.5 eV": 0.41}, "shares_at_the_fermi_level_percent": {"Eu 4f": 41, "Sn 5p": 24, "Eu 5d": 18, "Pt 5d": 10, "Sn 5s": 2, "the rest": 6}, "states_at_the_fermi_level_per_eV_per_atom_of_its_element": {"Eu 5d": 0.37, "Eu 4f": 0.85, "Pt 5d": 0.2, "Sn 5s": 0.034, "Sn 5p": 0.49}}, "ground_state": {"method": "r²SCAN", "program": "our DFT code", "energy_above_hull_meV_per_atom": 0, "magnetic_order": "antiferromagnetic"}, "notes_on_the_results": {"notes": ["Within 1.5 eV of the Fermi level the density of states, per eV and atom and averaged over about 0.1 eV, is highest (8.13) at −0.35 eV. It stays above half of that from −0.47 to −0.23 eV. Within 1.5 eV of the Fermi level it is lowest (0.23) at +1.25 eV.", "The remaining notes are on the crystal's structure and ground state.", "Learned potentials relaxed some other structures of this formula and put them higher, and DFT didn't calculate them, so one may still be lower.", "Spin–orbit coupling takes the ground state's density of states at the Fermi level from 0.69 to 1.12 per eV per atom. So large a change may come from a sharp peak, and is then unreliable."]}, "run_times": {"this_property": ["Our DFT code, r²SCAN single point with density of states (24 atoms, 100 k-points, 567-point k-mesh for the density of states, spin-polarised): 4.5 min on 16 vCPUs (AMD EPYC)."]}}